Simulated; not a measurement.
{"formula": "RbAlBr6", "space_group": "P1", "property": "spin–orbit splittings at the band edges", "method": {"name": "r²SCAN with spin–orbit coupling", "program": "dft", "known_error": "In our tests on 11 semiconductors with no atom heavier than tellurium, r²SCAN's split-off energies were typically 5% under the measured ones (in Carrier and Wei, arXiv:cond-mat/0403409), while its gaps are usually too narrow, and its spin splittings have had only one test against measurement (Sakano et al., arXiv:1205.3005)."}, "notes": ["The bands, and so the gap, were made self-consistent with spin–orbit coupling, with no atom moved.", "Coordinates of k are in the reciprocal axes of the conventional cell.", "The remaining notes are on the crystal's structure and ground state.", "The gap of a halide in r²SCAN+rVV10 is typically 25 to 35% too narrow, by our tests."], "caution": "The crystal's structure or ground state is in some doubt; see the notes after the results.", "values": {"r²SCAN_gap_without_the_coupling_eV": 2.51, "r²SCAN_gap_with_the_coupling_eV": 2.41, "valence_top_at": "near k = (0.51, 0.53, 0.31)", "conduction_bottom_at": "near k = (0.19, 0.13, −0.12)", "valence_spin_splitting_meV": 54, "conduction_spin_splitting_meV": 4}, "structure": {"cell": {"a": 5.622, "b": 6.75, "c": 8.193, "alpha": 92.56, "beta": 73.79, "gamma": 69.39}, "sites": [["Rb", "1a", 0, 0, 0], ["Al", "1a", 0.0102, 0.138, 0.4947], ["Br", "1a", 0.1129, 0.3282, 0.6892], ["Br", "1a", 0.1332, 0.4884, 0.1393], ["Br", "1a", 0.3958, 0.9411, 0.271], ["Br", "1a", 0.537, 0.4733, 0.9317], ["Br", "1a", 0.8364, 0.9039, 0.6281], ["Br", "1a", 0.7027, 0.3817, 0.3883]], "relaxed_in": "r²SCAN+rVV10", "starting_structure": "a calculated one from the Open Quantum Materials Database"}, "ground_state": {"method": "r²SCAN+rVV10", "program": "dft", "energy_above_hull_meV_per_atom": 26, "magnetic_order": "none"}, "notes_on_the_results": {"notes": ["Without the coupling, neither edge is a threefold level that lies clear of the other bands, so no split-off energy is given.", "Spins at the valence edge: the band's two branches lie 54 meV apart. The edge lies 0.154 Å⁻¹ from the zone-boundary point k = (0.5, 0.5, 0.5), where time reversal makes them meet, and 37 meV higher than the band there. The mean of the two branches is higher at the edge too, and without the coupling the edge already lies 0.14 Å⁻¹ from that point. So it has been moved by something besides the splitting, and no linear coefficient describes it. Close to that point the band's branches part by 2αk, with α of 0.34 eV Å roughly along [2 0 −1], 0.20 roughly along [1 3 3], and next to nothing at right angles to both, which doesn't count as the edge's.", "Spins at the conduction edge: the band's two branches lie 3.5 meV apart. The edge is a valley away from the k-points at which time reversal makes them meet, so it has no linear coefficient.", "The remaining notes are on the crystal's structure and ground state.", "The crystal's relaxation moved far from the starting structure."]}, "run_times": {"this_property": ["r²SCAN single point, 2 runs (8 atoms): 8 s (48 k-points) and 17 s (144 k-points) on 4 vCPUs (Intel Xeon 6975P-C).", "r²SCAN single point with band energies, 4 runs (8 atoms, 48 k-points): from 8 s (bands at 30 k-points) to 21 s (bands at 155 k-points) on 4 vCPUs, summing to 59 s.", "r²SCAN+SOC single point with band energies (8 atoms, 48 k-points, with a search for the band edges over many further k-points): 24 s on 16 vCPUs (Intel Xeon).", "Together these used 12 vCPU-minutes."]}}